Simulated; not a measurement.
{"formula": "Sr2(SeO4)F2", "space_group": "C2/c", "property": "relaxed structure and formation energy", "method": {"name": "r²SCAN", "program": "dft", "known_error": "On oxides and halides in our tests, it missed measured formation enthalpies by 0.07 eV per atom and volumes by 1% on average. Its competing phases and elements may have used any of our builds. Put on one zero, their energies agreed within 0.13 meV per atom in nine of ten, but about one magnetic run in fifty ended in another state."}, "notes": ["A learned potential took the relaxation's first steps, and DFT finished it. No distortion of lower symmetry was looked for, except any that an order of spins or orbitals brings, so the crystal may be unstable against one.", "The hull is built from a list of measured and predicted phases of these elements, in the same method. Most of those were relaxed by a learned potential and then loosely by DFT, which in a few left the potential's cell as it was.", "A label such as O1 counts that element's sites, in the structure's order.", "Our list of phases has no other structure of this formula, so none was compared.", "The gap in r²SCAN is typically 20 to 30% too narrow, by our tests."], "structure": {"cell": {"a": 13.871, "b": 4.566, "c": 8.744, "beta": 109.37}, "sites": [["Sr", "8f", 0.1635, 0.0221, 0.0796], ["Se", "4e", 0, 0.4562, 0.25], ["O", "8f", 0.0017, 0.2407, 0.4024], ["O", "8f", 0.1041, 0.343, 0.8021], ["F", "8f", 0.2452, 0.463, 0.6229]], "relaxed_in": "r²SCAN", "before_relaxation": {"source": "a guess, made by putting other elements into another crystal's structure, and relaxing or resizing it with learned potentials", "space_group": "C2/c", "cell": {"a": 13.944, "b": 4.553, "c": 8.704, "beta": 109.11}, "sites": [["Sr", "8f", 0.1625, 0.0205, 0.079], ["Se", "4e", 0, 0.4589, 0.25], ["O", "8f", 0.0014, 0.2427, 0.403], ["O", "8f", 0.1033, 0.3384, 0.8021], ["F", "8f", 0.2442, 0.4652, 0.6224]]}}, "values": {"formation_energy_eV_per_atom": -2.649, "energy_above_hull_meV_per_atom": 2, "cohesive_energy_eV_per_atom": 4.79, "band_gap_eV": 4.84, "gap_is_direct": false, "least_direct_gap_eV": 5.16, "density_g_per_cm3": 4.53, "volume_Å3_per_atom": 14.51, "magnetic_order": "none", "dimensions_of_bonding": 3, "is_polar": false, "nearest_neighbours_Å": {"Se–O": 1.64, "Sr–F": 2.46}, "neighbours": {"Sr": "4 F at 2.46 to 2.58 Å and 5 O at 2.55 to 3.10 Å", "Se": "4 O (2 at 1.64 and 2 at 1.65 Å) [SeO₄ tetrahedron]", "O1": "1 Se at 1.65 Å and 2 Sr at 2.55 and 2.56 Å", "O2": "1 Se at 1.64 Å and 3 Sr (1 at 2.72, 1 at 2.88 and 1 at 3.10 Å)", "F": "4 Sr at 2.46 to 2.58 Å"}, "shortest_distances_of_other_pairs_Å": {"Sr–Sr": 3.77}, "lowest_mixture_of_other_formulas": [{"formula": "SrSeO4", "space_group": "P2_1/c", "share_of_atoms": 0.667, "formation_energy_eV_per_atom": -1.856, "structure_is_from": "the Materials Project"}, {"formula": "SrF2", "space_group": "Fm-3m", "share_of_atoms": 0.333, "formation_energy_eV_per_atom": -4.24, "structure_is_from": "the Materials Project"}], "energy_above_that_mixture_meV_per_atom": 2}, "notes_on_the_results": {"notes": ["Through its 5 O and 4 F, Sr shares faces with 3 Sr, edges with 4 Sr, and corners with 2 Sr and 5 Se. Through its 4 O, Se shares corners with 10 Sr.", "The formation energy is relative to fcc Sr (ferromagnetic in r²SCAN, unlike the real metal; the moments lower that metal by about 8 meV per Sr atom), trigonal Se, O₂ molecules and F₂ molecules.", "The relaxed crystal is itself among the listed phases, one built by analogy with a form of Pb₂SeO₄F₂.", "No moments survive from a start with parallel spins.", "The band gap is indirect, from the zone-boundary point k = (0.5, 0.5, 0) to Γ. The least direct gap lies at Γ. Here k is in the reciprocal axes of the conventional cell."]}, "run_times": {"relaxation_and_ground_state": ["The learned potential PET-MAD, first guess at the structure, which DFT may not use (18 atoms): 10 s on 4 vCPUs (Intel Xeon).", "r²SCAN single point (18 atoms, 36 k-points, spin-polarised): 20 s on 4 vCPUs (AMD EPYC).", "r²SCAN single point (18 atoms, 144 k-points): 11 s on 16 vCPUs (AMD EPYC).", "r²SCAN relaxation (18 atoms, 36 k-points, 7 steps): 11 s on 16 vCPUs (AMD EPYC).", "r²SCAN single point with band energies (18 atoms, 36 k-points, bands at 101 k-points): 12 s on 16 vCPUs (AMD EPYC).", "r²SCAN single point with band energies (18 atoms, 36 k-points, bands at 30 k-points): 18 s on 4 vCPUs (AMD EPYC).", "Together these used 12 vCPU-minutes."]}}